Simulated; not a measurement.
{"formula": "BaTa2O6", "space_group": "P4/mmm", "property": "spin–orbit splittings at the band edges", "method": {"name": "r²SCAN with spin–orbit coupling", "program": "dft", "known_error": "In our tests on 11 semiconductors with no atom heavier than tellurium, r²SCAN's split-off energies were typically 5% under the measured ones (in Carrier and Wei, arXiv:cond-mat/0403409), while its gaps are usually too narrow, and its spin splittings have had only one test against measurement (Sakano et al., arXiv:1205.3005)."}, "notes": ["The bands, and so the gap, were made self-consistent with spin–orbit coupling, with no atom moved.", "The crystal has an inversion, which with time reversal keeps every level twofold, so no band's spins are split.", "The remaining notes are on the crystal's structure and ground state.", "The gap in r²SCAN is typically 20 to 30% too narrow, by our tests."], "values": {"r²SCAN_gap_without_the_coupling_eV": 2.69, "r²SCAN_gap_with_the_coupling_eV": 2.63, "valence_top_at": "M", "conduction_bottom_at": "Γ", "valence_spin_splitting_meV": 0, "valence_spin_splitting_coefficient_α_eV_Å": 0, "conduction_spin_splitting_meV": 0, "conduction_spin_splitting_coefficient_α_eV_Å": 0}, "measured": ["Measured on BaTa2O6 (orthorhombic): band gap 4.1 eV."], "structure": {"cell": {"a": 3.966, "c": 8.086}, "sites": [["Ba", "1a", 0, 0, 0], ["Ta", "2h", 0.5, 0.5, 0.265], ["O", "1c", 0.5, 0.5, 0], ["O", "1d", 0.5, 0.5, 0.5], ["O", "4i", 0, 0.5, 0.243]], "relaxed_in": "r²SCAN", "starting_structure": "a calculated one from the Open Quantum Materials Database"}, "ground_state": {"method": "r²SCAN", "program": "dft", "energy_above_hull_meV_per_atom": 56, "magnetic_order": "none"}, "notes_on_the_results": {"notes": ["Without the coupling, neither edge is a threefold level that lies clear of the other bands, so no split-off energy is given.", "The remaining notes are on the crystal's structure and ground state.", "The crystal lies 56 meV per atom above another structure of this formula, one built by analogy with a form of BaNb₂O₆, in space group Pbam."]}, "run_times": {"this_property": ["r²SCAN+SOC single point with band energies (9 atoms, 64 k-points, with a search for the band edges over many further k-points): 10 s on 16 vCPUs (AMD EPYC)."]}}